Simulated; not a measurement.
{"formula": "Sr4RuNbO8", "space_group": "Cmmm", "property": "band gap", "method": {"name": "HSE06, without phonons or spin–orbit coupling", "program": "dft", "known_error": "In our one test on a magnet of a 4d or 5d metal HSE06's gap was about 2 eV wider than the measured one, and in 44 magnetic insulators of 3d metals it missed by 0.7 eV on average."}, "notes": ["Whether the gap is direct is judged in the zone of the magnetic cell, which is twice as large as the crystal's primitive cell and folds its bands.", "An atomic sphere holds only a third to three quarters of a 4d or 5d ion's spin.", "The remaining notes are on the crystal's structure and ground state.", "r²SCAN can choose the wrong magnetic order, or give one to a crystal that really has none."], "caution": "Some of these results are doubtful; see the notes after them.", "values": {"band_gap_eV": 1.51, "gap_type": "indirect", "least_direct_gap_eV": 1.63, "sizes_of_the_largest_moments_within_atomic_spheres_μB": {"Ru": 0.62}}, "structure": {"cell": {"a": 5.64, "b": 12.631, "c": 5.565}, "sites": [["Sr", "4i", 0, 0.3532, 0], ["Sr", "4j", 0, 0.1437, 0.5], ["Ru", "2a", 0, 0, 0], ["Nb", "2c", 0.5, 0, 0.5], ["O", "4i", 0, 0.163, 0], ["O", "4j", 0, 0.3387, 0.5], ["O", "8o", 0.2545, 0, 0.2529]], "relaxed_in": "r²SCAN", "starting_structure": "a calculated one, made by putting other elements into a structure from the Materials Project or the Crystallography Open Database and relaxing it with the learned potential PET-OMat"}, "ground_state": {"method": "r²SCAN", "program": "dft", "energy_above_hull_meV_per_atom": 13, "band_gap_eV": 0.14, "magnetic_order": "antiferromagnetic"}, "notes_on_the_results": {"notes": ["HSE06 can hold up moments and open a false gap in a compound of a 4d or 5d metal that is really a metal, as many ruthenates and molybdates are.", "The remaining notes are on the crystal's structure and ground state.", "The ground state leaves out spin–orbit coupling, which is strong on Ru, and can change or remove the moments, and with them the order and any gap."]}, "run_times": {"this_property": ["HSE06 single point with band energies, 2 runs (28 atoms, 18 k-points, spin-polarised): 63 s (bands at 4 k-points) and 81 s (bands at 6 k-points) on 16 vCPUs (AMD EPYC)."]}}